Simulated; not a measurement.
{"film": "Mo", "face": "Mo(110)", "precursor": "Mo(CO)6", "co_reactants": ["NH3", "H2"], "about": "A calculated cycle of thermal atomic layer deposition (ALD), in growth on one face of the film itself, so it says nothing of nucleation on another material. Its values are calculated, and use a measurement only where they say so. The precursor and the process may never have been tried, and volatility wasn't calculated. * marks an adsorbed species, (g) a gas and (s) a solid. Formulas show which atoms are joined, and no multiple bonds.", "caveat": "In rev-vdW-DF2's tests of this slab with Cl, CO and an adatom, a finer k-mesh than the energies' moved an energy of adsorption by up to 0.03 eV (1.5%), a wider cell (where the site was the same) by 0.02 eV (0.8%), and more held layers by 0.02 eV (0.9%), where the percentages are of those energies' mean size.", "series": ["Thermal ALD on Mo(110) with NH3 and then H2, in which the metal's precursor changes", "Thermal ALD on Mo(110) from Mo(CO)6, in which the co-reactant changes", "Thermal ALD from Mo(CO)6 and NH3 and then H2, in which the film or its face changes"], "conditions": "Mo(CO)6 at 10 Pa for 2 s, then NH3 at 100 Pa for 10 s, then H2 at 100 Pa for 10 s, each followed by 5 s in vacuum.", "method": {"slab": "The slab was cut from the crystal at rev-vdW-DF2's lattice (a = 3.149 Å), and is 6.7 Å thick, with its lowest 50% of atoms held.", "dft": "Plane-wave PAW DFT in our DFT code. Each adsorbed fragment and each step was calculated alone on a slab about 11 to 14 Å wide. Learned potentials proposed poses and paths, and rev-vdW-DF2 gave the structures and the adsorbates' harmonic vibrations. r²SCAN+rVV10, optB88-vdW and RPBE are single points on those. optB88-vdW is close kin to rev-vdW-DF2, so their agreement shows little. RPBE has no dispersion, and can leave a molecule unbound on those structures, which acts as a false barrier to its landing, so its kinetics means little for bulky precursors.", "network": "The steps were listed by rule: the loss of each ligand, the scissions of small fragments, chosen transfers of H and of ligands, and the ways to volatile products. A step outside that list may be faster. A metal complex or silane that any of our cycles doses is taken only in the pose in which it lands, even where a step makes it on the face. Some have a form that is lower by 0.2 to about 2 eV, so such a step can be far too slow. No step here joins C* to C2*, which can matter. ", "rates": "Harmonic transition-state theory, on the adsorbates' own modes less a saddle's lowest, with those under 50 cm⁻¹ raised to that, and ideal gases with their full entropy. There's no tunnelling, and equivalent paths count once. Diffusion and a molecule's landing in its adsorbed state are assumed to have no barrier. An atom joins or leaves a solid, with no barrier, as a bare adatom. On a flat face a lone one usually lies well above the solid, so the last ligand may leave more easily at a real step or island. A metal atom can also do so with one of the face's O, as at a kink, and in a further run with one halogen. Either can give etching, which may or may not be real. Where DFT's layers of a compound film's own elements, or of Al or Zn, gather into islands, atoms also pass straight between those and the solids, which can speed etching as well as growth, though a step's values are a lone adatom's. Other atoms first have to leave theirs.", "simulation": "Our own mean-field rate equations, with 15 sites a nm² and nothing fitted to measurements, ran from the clean face for up to 100 cycles. Residues can go on building up for thousands, so even a growth that isn't marked as still changing may later fall, or stop. By-products never return, one with a metal, Si or B but no C or H leaves no faster than its vapour pressure in that functional allows (where it isn't also a reactant, and the calculated solids and 100 Pa of O2 can make it up; RPBE's is often many powers of ten above the others', and can give false etching), and the face keeps its structure. In a cycle, residues stay on top and block the face, and a solid that their chemical potentials favour is only noted. The precursor was also run by itself, on the steps that all its cycles on this face share, and once more with its metal's carbides, nitrides, oxides and phosphides free to grow and one atomic layer of the film within reach. Any carbon of its own can also become graphite, with no barrier, in a third such run, and in no other. In those three its own O, and its N except on a nitride, are crowded as its other fragments are. No other solid has a surface of its own, so the model can miss the growth of an oxide that ends a real window. The cycles ended sooner only where they repeated exactly, or were very slow to integrate. Any others are marked as still changing if their deposit varied by over 5% plus 0.005 atoms a nm² in the last 30, unless they swing. A swing's mean can depend on the time steps. Bare foreign adatoms that are under 1e-20 a site name no solid, unless the face also holds islands of them, or bare carbon chains.", "crowding": "A fragment's binding weakens as in DFT's layers of it, or of one with the same two or more atoms other than H, and steeply beyond the densest, which a small cell can make too sharp for a large ligand. Any other, and NH3, is raised by the layer's spreading pressure times its van der Waals footprint, and if it's volatile by at most its binding. Any attraction in DFT's layers is left out, unless single atoms gather into islands. A gas with a calculated vapour pressure counts as volatile above 1e-4 Pa, a sharp switch that can itself start or stop the growth. Only this cycle's own layers lend their curves, so another cycle on this face may crowd the same fragment differently. A molecule that may lie on top of the layer takes almost no room, so one that evaporates slowly can pile up past a layer. A metal complex's saddle is raised as its reactants are, and any other by the mean of its two sides. There are no hydrogen bonds between unlike species, so NH3 and H2O are hindered too much. In 5678 of our rev-vdW-DF2 calculations of a fragment or a saddle in a layer of another, made after this rule was chosen, the mean rise was 0.52 eV, and 0.80 eV by this rule, whose mean error was 0.50 eV (77% of the rises' mean size). 40% of those layers were of O, CO, Cl or F, and 75% on pure metals. A full layer can jam, since a step's products need their whole size in it, which can give a false lack of growth. Growth can be very sensitive to those sizes: making one residue 7% smaller cut one cycle's a hundredfold, and giving fragments that differ only in H their own sizes, in place of one, moved some onsets by over 200 K, in several functionals alike. The model also assumes that H crowds only H, that bare metal atoms crowd only each other, that a co-reactant's own O, N, halogen, Si, B, Al or Zn species crowd only each other (but for O beside a halide or oxide precursor), and that all the rest crowd each other. In DFT's layers those groups do crowd each other. The assumption stands in for a real layer's defects and for reactions on top of it, so the groups' amounts can add up to more than a real face holds. One further run has a single group."}, "checks_against_measurements": ["This model missed our pass mark against published processes (70% of each outcome right, and temperatures within 50 K, better than guessing their median and 75% in order). So did an earlier version, whose cases guided its changes. It ran at its own doses, on flat faces, and is fitted to no case, but wasn't built blind to any. Growth counted, self-limited or not, at any temperature that the paper tried, unless one foreign solid stayed favoured. The figures are rev-vdW-DF2's. Its new cases are too few for a pass. Of 6 processes that grew the metal, it grew it in 3, but all of those are just old cases with one more dose. In 6 that grew an oxide or a nitride, it grew no metal, but nothing else either. For 7 precursors, its temperatures of decomposition were a mean 219 K from the published ones (42% of the absolute temperature; +162 K with its sign), or 120 K (23%; +40 K) if their carbon can become graphite, against 85 K for guessing their median. Many of the published ones are only upper bounds, and one is disputed. On the old cases, which are no test of the changes, it grew the metal in 19 of the 24 that did (RPBE in 4, and rev-vdW-DF2 in 2 if every adsorbate crowds every other), and wrongly in 3 of the 11 that didn't. It was off by 78 K (16%; +58 K) in 18 lowest reported temperatures of growth, against 47 K for guessing, and by 267 K (50%; +255 K) in 8 of decomposition, or 126 K (24%; +37 K) with graphite, against 86 K. Temperatures outside 50 to 650 °C count as those ends, and without graphite 9 of the 15 precursors didn't decompose below 650 °C. Most of the processes that grew the metal burn the ligands of Ru, Rh or Ir, and none confirms the model's growth from a chloride, or of a silicide or an aluminide.", "Against the tabulated enthalpies of 26 whole reactions of 12 precursors (halides, carbonyls and RuO₄), for each molecule of precursor, the mean absolute error was 1.57 eV (47% of the mean size) in rev-vdW-DF2, 1.59 (47%) in r²SCAN+rVV10, 1.94 (57%) in optB88-vdW and 1.76 (52%) in RPBE. Every one was too far uphill in every method, so the methods' spread doesn't show this error. VASP repeated three of them in all but RPBE, and was a further 0.05 to 0.36 eV uphill (2% to 13% of the error). In rev-vdW-DF2, 93 differences between them of over 0.3 eV (5.1 on average) were 15% off, and 95% had the right sign. So rev-vdW-DF2 missed our pass mark (0.5 eV and 15%). For 3 that burn two precursors' ligands, the mean absolute error was 5.53 eV (8.9% of the mean size) in rev-vdW-DF2, 4.46 (7.1%) in r²SCAN+rVV10, 5.67 (9.1%) in optB88-vdW and 4.88 (7.8%) in RPBE. So rev-vdW-DF2 missed our pass mark (the same).", "Against 15 barriers of small molecules on Ru, Rh, Ir and NiAl, derived from measurements (three are those of functionals that match molecular beams, one of them RPBE), the mean absolute error was 0.41 eV (46% of the mean size) in rev-vdW-DF2, 0.50 (55%) in r²SCAN+rVV10, 0.35 (39%) in optB88-vdW and 0.16 (18%) in RPBE. On average rev-vdW-DF2 put the 7 from the gas 0.56 eV (77%) too low, the 5 splittings on the surface 0.29 eV (31%) too low and the 3 recombinations 0.28 eV (22%) too high. In rev-vdW-DF2, 29 differences between them of over 0.2 eV (0.87 on average) were 58% off, and 86% had the right sign. So rev-vdW-DF2 missed our pass mark (0.2 eV and 25%, with differences under 50% off and 85% right in sign). RPBE met it. Trends between faces are barely tested. No measured case had a halogen, a precursor or a large ligand, or was on Mo or a silicide.", "Against 9 binding energies of H, O and small molecules on Ru, Rh and Ir, derived from measurements, the mean absolute error was 0.33 eV (29% of the mean size) in rev-vdW-DF2, 0.49 (43%) in r²SCAN+rVV10, 0.33 (29%) in optB88-vdW and 0.29 (25%) in RPBE. In rev-vdW-DF2, all of them were too strong. RPBE's error is mostly that of NH₃ and two alkanes, which it binds too weakly or not at all. In rev-vdW-DF2, 7 differences between them of over 0.2 eV (0.61 on average) were 25% off, and 100% had the right sign. So rev-vdW-DF2 missed our pass mark (0.2 eV and 25%, with differences under 50% off and 85% right in sign). Trends between faces are barely tested. No measured case had a halogen, a precursor or a large ligand, or was on Mo or a compound."], "this_network": {"fragments": 52, "steps": {"with a saddle": 81, "with no saddle on their lowest proposed path": 1, "with an estimated top": 2}, "layers": 16}, "how_steps_are_given": "Each functional's list is the reaction energy and the barrier (electronic, in eV), and log10 of the rate constant per second at 200, 300 and 400 °C. All are for the bare face, and count from reactants that lie apart, so crowding changes them. A rate is the constant times each reactant's coverage, and a landing's is for one site at its dose's pressure. The bonds and the prefactor are rev-vdW-DF2's, and the prefactor goes with the electronic barrier at 300 °C. The lists of fastest steps rank only scissions, chosen transfers and desorption, and not additions or most other reverse steps, which may be faster.", "cycle": {"simulation": "rev-vdW-DF2's at 150 °C", "outcome": "unlimited growth, with solid C favoured", "its last cycle's balance for each Mo atom, to two figures, without traces but with side reactions, which an endless supply of gas can make huge": "Mo(CO)6(g) → Mo(s) + 6 CO(g)", "route": "One closed route along that cycle's net flows, for one unit of Mo. Others run beside it, so its net reaction needn't be the balance. On balance this route takes up no NH3 and H2.", "net": {"reaction": "Mo(CO)6(g) → Mo(s) + 6 CO(g)", "electronic energy, and free energy at 200, 300 and 400 °C with each gas at 1 bar, in eV": {"rev-vdW-DF2": [5.08, 1.32, 0.61, -0.1], "r²SCAN+rVV10": [5.26, 1.5, 0.79, 0.09], "optB88-vdW": [5.06, 1.31, 0.59, -0.11], "RPBE": [4.55, 0.79, 0.07, -0.63]}, "agreement": "The functionals agree on the sign at 300 °C, where they differ by up to 0.72 eV, or 140% of its mean size.", "by_other_methods": {"about": "Enthalpy at 298 K, partly from measurement. The gases and the solid's free atoms are in each method, in Gaussians, with rev-vdW-DF2's vibrations. The atoms condense by their elements' measured enthalpies of sublimation (CRC Handbook, 2000), and a compound forms from its elements in rev-vdW-DF2. It has no spin–orbit coupling, whose lowering of a heavy atom would put deposition further downhill. No rate or simulation uses it. Against the tabulated enthalpies of 12 reductions of gaseous halides and oxides by H₂, the mean absolute error was 0.46 eV (20% of the mean size) in ωB97M-V, 0.55 (23%) in ωB97M(2) and 0.35 (15%) in CCSD(T). So ωB97M-V missed our pass mark (0.5 eV and 15%). On the 26 reactions by which the slabs' methods were checked, the mean absolute error was 0.72 eV (21% of the mean size) in ωB97M-V, 0.85 (25%) in ωB97M(2) and 0.32 (9.4%) in CCSD(T). On the 3 that burn ligands, the mean absolute error was 1.68 eV (2.7% of the mean size) in ωB97M-V, 1.68 (2.7%) in ωB97M(2) and 0.32 (2.1%) in CCSD(T) (on the 1 that gave a value). No scored case had Rh or Ir.", "enthalpy_at_25_°C_eV": {"CCSD(T)": 2.57, "ωB97M-V": 2.15, "ωB97M(2)": 3.05}}}, "doses": [{"dose": "Mo(CO)6", "sum": "Mo(CO)6(g) → Mo(s) + 6 CO(g)", "steps": [{"step": "Mo(CO)6(g) → Mo(CO)6*", "rev-vdW-DF2": [-4.69, 0.0, 3.7, 3.7, 3.6], "r²SCAN+rVV10": [-5.26, 0.0, 3.7, 3.7, 3.6], "optB88-vdW": [-4.4, 0.0, 3.7, 3.7, 3.6], "RPBE": [-2.05, 0.0, 3.7, 3.7, 3.6]}, {"step": "Mo(CO)6* → Mo(CO)5* + CO*", "rev-vdW-DF2": [-1.43, 0.08, 11.8, 12.0, 12.1], "r²SCAN+rVV10": [-1.57, 0.11, 11.6, 11.8, 11.9], "optB88-vdW": [-1.34, 0.03, 12.4, 12.5, 12.5], "RPBE": [-1.26, 0.0, 13.0, 13.1, 13.1], "bonds_at_the_saddle": "Mo–C 2.73 Å", "log10_prefactor": 12.7}, {"step": "Mo(CO)5* → Mo(CO)4* + CO*", "rev-vdW-DF2": [-0.79, 0.39, 8.1, 8.9, 9.4], "r²SCAN+rVV10": [-1.03, 0.36, 8.5, 9.2, 9.7], "optB88-vdW": [-0.76, 0.36, 8.4, 9.1, 9.6], "RPBE": [-0.68, 0.33, 8.8, 9.5, 9.9], "bonds_at_the_saddle": "Mo–C 3.11 Å", "log10_prefactor": 12.3}, {"step": "Mo(CO)4* → Mo(CO)3* + CO*", "rev-vdW-DF2": [0.22, 0.37, 8.9, 9.6, 10.1], "r²SCAN+rVV10": [0.22, 0.4, 8.6, 9.3, 9.9], "optB88-vdW": [0.22, 0.32, 9.4, 10.0, 10.5], "RPBE": [0.12, 0.19, 10.8, 11.2, 11.4], "bonds_at_the_saddle": "Mo–C 3.47 Å", "log10_prefactor": 12.9}, {"step": "Mo(CO)3* → Mo(CO)2* + CO*", "rev-vdW-DF2": [0.35, 0.42, 8.8, 9.6, 10.2], "r²SCAN+rVV10": [0.37, 0.45, 8.4, 9.3, 9.9], "optB88-vdW": [0.32, 0.38, 9.2, 9.9, 10.4], "RPBE": [0.21, 0.29, 10.2, 10.7, 11.1], "bonds_at_the_saddle": "Mo–C 2.82 Å", "log10_prefactor": 13.3}, {"step": "Mo(CO)2* → Mo(CO)* + CO*", "rev-vdW-DF2": [0.5, 0.5, 8.6, 9.3, 9.9], "r²SCAN+rVV10": [0.55, 0.55, 8.2, 9.3, 9.9], "optB88-vdW": [0.44, 0.44, 9.0, 9.7, 10.2], "RPBE": [0.39, 0.39, 8.8, 9.6, 10.1], "bonds_at_the_saddle": "Mo–C 3.05 Å", "log10_prefactor": 13.7}, {"step": "Mo(CO)* → Mo* + CO*", "rev-vdW-DF2": [0.2, 0.2, 11.1, 11.5, 11.8], "r²SCAN+rVV10": [0.17, 0.2, 10.9, 11.4, 11.7], "optB88-vdW": [0.16, 0.16, 11.9, 12.1, 12.3], "RPBE": [0.12, 0.12, 12.6, 12.9, 13.1], "bonds_at_the_saddle": "Mo–C 2.77 Å", "log10_prefactor": 13.3}, {"step": "CO* → CO(g)", "times": "6", "rev-vdW-DF2": [1.97, 1.97, -4.7, -1.1, 1.4], "r²SCAN+rVV10": [2.17, 2.17, -6.7, -2.8, -0.1], "optB88-vdW": [1.91, 1.91, -4.0, -0.5, 1.8], "RPBE": [1.45, 1.45, 0.9, 3.5, 5.3], "log10_prefactor": 16.2}, {"step": "Mo* → Mo(s)", "reaction_energy_eV": {"rev-vdW-DF2": -1.12, "r²SCAN+rVV10": -1.18, "optB88-vdW": -1.03, "RPBE": -0.99}}]}]}, "competing_reactions": {"fastest_steps_of_each_reactant_and_ligand": {"Mo(CO)6*": [{"step": "Mo(CO)6* → Mo(CO)5* + CO*", "values": "as above"}, {"step": "Mo(CO)6* → Mo(CO)6(g)", "rev-vdW-DF2": [4.69, 4.69, -30.9, -22.1, -16.0], "r²SCAN+rVV10": [5.26, 5.26, -37.0, -27.2, -20.3], "optB88-vdW": [4.4, 4.4, -27.9, -19.6, -13.8], "RPBE": [2.05, 2.05, -2.9, 1.0, 3.8], "log10_prefactor": 19.1}], "NH3*": [{"step": "NH3* + N* → NH2* + NH*", "rev-vdW-DF2": [-0.63, 0.58, 7.3, 8.1, 8.7], "r²SCAN+rVV10": [-0.65, 0.62, 7.0, 7.8, 8.4], "optB88-vdW": [-0.62, 0.6, 7.1, 7.9, 8.5], "RPBE": [-0.45, 0.7, 6.1, 7.1, 7.8], "bonds_at_the_saddle": "N–H 1.22 Å, N–H 1.45 Å", "log10_prefactor": 13.2}, {"step": "NH3* → NH2* + H*", "rev-vdW-DF2": [-0.83, 0.76, 5.8, 6.9, 7.7], "r²SCAN+rVV10": [-0.9, 0.78, 5.7, 6.8, 7.6], "optB88-vdW": [-0.82, 0.82, 5.2, 6.4, 7.3], "RPBE": [-0.65, 0.92, 4.1, 5.5, 6.5], "bonds_at_the_saddle": "N–H 1.33 Å", "log10_prefactor": 13.6}, {"step": "NH3* → NH3(g)", "rev-vdW-DF2": [1.12, 1.12, 4.3, 6.2, 7.5], "r²SCAN+rVV10": [1.21, 1.21, 3.3, 5.4, 6.8], "optB88-vdW": [1.12, 1.12, 4.3, 6.2, 7.4], "RPBE": [0.67, 0.67, 9.1, 10.2, 10.8], "log10_prefactor": 16.0}], "H2*": [{"step": "H2* → 2 H*", "rev-vdW-DF2": [-1.01, 0.07, 12.9, 12.9, 13.0], "r²SCAN+rVV10": [-1.13, 0.05, 13.0, 13.1, 13.1], "optB88-vdW": [-0.99, 0.09, 12.7, 12.8, 12.8], "RPBE": [-0.95, 0.07, 12.9, 12.9, 12.9], "bonds_at_the_saddle": "H–H 1.02 Å", "log10_prefactor": 13.5}, {"step": "H2* → H2(g)", "rev-vdW-DF2": [0.4, 0.4, 10.5, 11.1, 11.6], "r²SCAN+rVV10": [0.49, 0.49, 9.5, 10.3, 10.9], "optB88-vdW": [0.35, 0.35, 11.0, 11.6, 11.9], "RPBE": [0.21, 0.21, 12.6, 12.8, 13.0], "log10_prefactor": 14.7}], "CO*": [{"step": "CO* → C* + O*", "rev-vdW-DF2": [-1.73, 0.83, 3.9, 5.4, 6.4], "r²SCAN+rVV10": [-1.88, 0.9, 3.1, 4.7, 5.8], "optB88-vdW": [-1.71, 0.82, 4.0, 5.4, 6.4], "RPBE": [-1.4, 1.03, 1.8, 3.6, 4.9], "bonds_at_the_saddle": "C–O 1.88 Å", "log10_prefactor": 12.7}, {"step": "CO* → CO(g)", "values": "as above"}]}, "the_precursor_alone": {"about": "One dose and purge of the precursor on the clean face at 400 °C, in rev-vdW-DF2's simulation.", "gases_given_off_less_taken_up_per_nm2": {"CO(g)": 100000, "Mo(CO)6(g)": -17000, "CO2(g)": 0.017}, "left_on_each_nm2": {"O*": 7.1, "C2*": 3.3, "C*": 0.6}, "one_of_its_routes": "Mo(CO)6(g) → Mo(s) + 6 CO(g)", "steps": [{"step": "Mo(CO)6(g) → Mo(CO)6*", "values": "as above"}, {"step": "Mo(CO)6* → Mo(CO)5* + CO*", "values": "as above"}, {"step": "Mo(CO)5* → Mo(CO)4* + CO*", "values": "as above"}, {"step": "Mo(CO)4* → Mo(CO)3* + CO*", "values": "as above"}, {"step": "Mo(CO)3* → Mo(CO)2* + CO*", "values": "as above"}, {"step": "Mo(CO)2* → Mo(CO)* + CO*", "values": "as above"}, {"step": "Mo(CO)* → Mo* + CO*", "values": "as above"}, {"step": "CO* → CO(g)", "times": "6", "values": "as above"}, {"step": "Mo* → Mo(s)", "values": "as above"}]}, "by_thermodynamics": {"about": "Each reactant's most favourable overall reaction by itself or with the film, whatever its rate, among the calculated solids and this network's gases, by rev-vdW-DF2's free energy at 300 °C.", "Mo(CO)6": {"reaction": "14 Mo(s) + Mo(CO)6(g) → 6 Mo2C(s) + 3 MoO2(s)", "electronic energy, and free energy at 200, 300 and 400 °C with each gas at 1 bar, in eV": {"rev-vdW-DF2": [-12.88, -11.18, -10.78, -10.4], "r²SCAN+rVV10": [-13.41, -11.72, -11.31, -10.93], "optB88-vdW": [-13.02, -11.33, -10.93, -10.54], "RPBE": [-7.84, -6.15, -5.75, -5.36]}, "agreement": "The functionals agree on the sign at 300 °C, where they differ by up to 5.56 eV, or 57% of its mean size."}, "NH3": {"reaction": "2 Mo(s) + NH3(g) → Mo2N(s) + 3/2 H2(g)", "electronic energy, and free energy at 200, 300 and 400 °C with each gas at 1 bar, in eV": {"rev-vdW-DF2": [-0.29, -0.78, -0.82, -0.86], "r²SCAN+rVV10": [-0.12, -0.61, -0.64, -0.69], "optB88-vdW": [-0.35, -0.84, -0.88, -0.92], "RPBE": [0.37, -0.12, -0.16, -0.2]}, "agreement": "The functionals agree on the sign at 300 °C, where they differ by up to 0.72 eV, or 115% of its mean size."}, "H2": "none"}, "decomposition_in_the_gas": {"method": "Single points in Gaussian bases in our DFT code, on PBE0-D3(BJ) structures, for the single steps that a search with the learned potential OrbMol-v2 found likeliest. Saddles have transition-state theory's rates, and bonds that break without one a ceiling, from rejoining at every collision. The rates are for 10 Pa of the vapour in 100 Pa of N2, and are forward ones alone, so less is lost where the products rejoin. Surfaces, chains and routes of several steps aren't counted, and can be far faster. Against 5 measured rates of silanes' and aluminium alkyls' eliminations at high pressure, the rates were off by a mean factor of 18.1 in ωB97M-V, 19.8 in PBE0-D3(BJ) and 86.0 in r²SCAN-D4. As free-energy barriers, in ωB97M-V, 8 differences between them of over 0.2 eV (0.68 on average) were 29% off, and 100% had the right sign. So ωB97M-V missed our pass mark (tenfold, with differences under 50% off and 85% right in sign). No transition metal's rate was checked, nor the slowing at low pressure. These rates aren't in the simulation.", "Mo(CO)6": {"fastest_at_400_°C": "Mo(CO)6 → Mo(CO)5 + CO", "log10 of a ceiling on the calculated channels' forward rate per second at 200, 300 and 400 °C": {"ωB97M-V": [1.6, 4.4, 5.6], "PBE0-D3(BJ)": [0.0, 3.2, 5.1], "r²SCAN-D4": [0.0, 3.2, 5.1], "ωB97M(2)": [0.3, 3.5, 5.2], "CCSD(T)": [1.2, 4.1, 5.5]}}, "NH3": {"fastest_at_400_°C": "NH3 → NH2 + H", "log10 of a ceiling on the calculated channels' forward rate per second at 200, 300 and 400 °C": {"ωB97M-V": [-38.2, -29.6, -23.6], "PBE0-D3(BJ)": [-36.8, -28.6, -22.7], "r²SCAN-D4": [-36.3, -28.1, -22.3], "ωB97M(2)": [-38.4, -29.8, -23.8], "CCSD(T)": [-37.9, -29.4, -23.5]}}, "H2": {"fastest_at_400_°C": "H2 → 2 H", "log10 of a ceiling on the calculated channels' forward rate per second at 200, 300 and 400 °C": {"ωB97M-V": [-39.8, -31.6, -25.8], "PBE0-D3(BJ)": [-38.0, -30.1, -24.5], "r²SCAN-D4": [-39.4, -31.3, -25.6], "ωB97M(2)": [-39.8, -31.6, -25.8], "CCSD(T)": [-40.2, -31.9, -26.1]}}}}, "simulated_growth": {"about": "Simulated every 25 °C. Growth is the metal's atoms a nm² in the last cycle, and counts from 0.15. It's unlimited, as in chemical vapour deposition, if it's over 30 or if a dose of the precursor by itself still deposits over a quarter as much after 200 to 1,900 s of it, on the shared steps, which lack any traps or routes that this cycle's add. That deposit may then still be changing, by tenfold or more. What one reactant deposits otherwise is named at about that share, and etching is a net loss of the metal. Such rates assume an endless supply of gas. Self-limited growth needn't be saturated, since the cycle may clear the residues that stop a reactant by itself. A window is where growth is self-limited, the metal's share of the deposit is within 9 at.% of the film's, the precursor doesn't go on depositing with its residues, and no foreign solid is named. One is named only if it's favoured at the end of every dose (in unlimited growth, of the precursor's), among the elements and the incomplete set of compounds, nearly all binary, that were calculated. The face also has to hold over one atom a nm² of each of its foreign elements, even if only in whole ligands, so a solid may be favoured within a window too. Of several, the one that gains most for each of its atoms is named, though another may be more stable. All four functionals put every checked deposition from a halide, a carbonyl or RuO4 too far uphill, by about half of its enthalpy's mean size, so a lack of growth, or etching, may be false even where they agree.", "doubt": "The precursor's carbon has no sink in the model's main runs, so any that stays shuts the face, and limits the growth by assumption. A lack of deposition by the precursor alone, or a window's upper end, is therefore no sign that it's stable. In the other limit, if its carbon can also become graphite with no barrier, which may be too easy, the precursor alone first goes on depositing at 125 °C in rev-vdW-DF2. Only bare C atoms and chains become graphite, so any other fragments can jam the face, and delay that by over 100 K. Near or below the simulated amounts of O*, DFT's layers rebuild the face or react, so their saturation is unsure, and a real face may go on reacting.", "rev-vdW-DF2": {"°C": [100, 150, 200, 250, 300, 350, 400], "Mo in a cycle": [0.047, 0.81, 47, 720, 8900, 1100, 1100], "Mo from the precursor alone, with no sink for its carbon": [0.036, 1.8, 47, 840, 240, 1100, 2200], "the same if its residues can form solids": [0.04, 1.9, 55, 1000, 10000, 270, 140], "Mo from the precursor alone, if its residues can form solids, and its carbon graphite, with no barrier": [0.04, 1.9, 55, 1000, 10000, 270, 140], "still_changing_in_the_last_cycle": "125, 250 to 275, 350, 450 to 475 and 575 to 600 °C", "earlier_cycles_that_did_grow_where_the_last_doesn't,_if_ten_or_more": {"125 °C": 88}, "C left in broken ligands by its first dose": [0, 0.16, 3.0, 4.6, 4.6, 4.5, 7.1], "at_125_°C_where_the_cycles_give_no_growth": {"left_on_each_nm2": {"H*": 12, "O*": 6.8, "N*": 6.3, "NH*": 4.5}, "most_limiting_step": "CO* → CO(g), in the dose and purge of Mo(CO)6. Its barrier on the bare face is 1.97 eV. Made ten times faster both ways, it raises the growth a few cycles later from 0.11 to 0.44, the most of 5 tried that pile up no residue. Over the last 20 of 200 more cycles the mean growth is 0.27 with that haste, and 0.051 without."}}, "r²SCAN+rVV10": {"°C": [100, 150, 200, 250, 300, 350, 400], "Mo in a cycle": [0, 0.014, 1.6, 65, 1000, 8000, 16000], "Mo from the precursor alone, with no sink for its carbon": [0, 0.18, 5.0, 79, 850, 210, 1100], "the same if its residues can form solids": [0, 0.18, 5.0, 94, 1300, 9800, 1600], "Mo from the precursor alone, if its residues can form solids, and its carbon graphite, with no barrier": [0, 0.18, 5.0, 94, 1300, 9800, 1600], "still_changing_in_the_last_cycle": "250, 300 to 350, 400, 525 to 550 and 650 °C", "earlier_cycles_that_did_grow_where_the_last_doesn't,_if_ten_or_more": {"150 °C": 19, "175 °C": 12}, "C left in broken ligands by its first dose": [0, 0.096, 0.3, 2.7, 4.6, 4.5, 4.4], "at_175_°C_where_the_cycles_give_no_growth": {"left_on_each_nm2": {"H*": 14, "N*": 8.6, "O*": 7.1, "C2*": 3.5}, "most_limiting_step": "CO* → CO(g), in the dose and purge of Mo(CO)6. Its barrier on the bare face is 2.17 eV. Made ten times faster both ways, it raises the growth a few cycles later from 0.13 to 0.38, the most of 5 tried that pile up no residue. Over the last 20 of 200 more cycles the mean growth is 0.47 with that haste, and 0.13 without."}}, "optB88-vdW": {"°C": [100, 150, 200, 250, 300, 350, 400], "Mo in a cycle": [0.12, 5.8, 170, 2600, 27000, 210, 410], "Mo from the precursor alone, with no sink for its carbon": [0.1, 6.4, 170, 2700, 240, 1300, 2600], "Mo from the precursor alone, if its residues can form solids, and its carbon graphite, with no barrier": [0.1, 6.8, 180, 3000, 100, 32, 11], "still_changing_in_the_last_cycle": "325 to 350, 475 to 500 and 575 °C", "C left in broken ligands by its first dose": [0, 0.42, 4.6, 4.6, 4.5, 7.0, 7.1], "at_100_°C_where_the_cycles_give_no_growth": {"left_on_each_nm2": {"H*": 12, "N*": 6.3, "NH*": 4.6, "O*": 2.8}, "most_limiting_step": "CO* → CO(g), in the dose and purge of Mo(CO)6. Its barrier on the bare face is 1.91 eV. Made ten times faster both ways, it raises the growth a few cycles later from 0.11 to 0.5, the most of 7 tried that pile up no residue. Over the last 20 of 200 more cycles the mean growth is 0.4 with that haste, and 0.09 without."}}, "RPBE": {"°C": [100, 150, 200, 250, 300, 350, 400], "Mo in a cycle": [84, 1900, 2800, 760, 620, 1200, 44], "Mo from the precursor alone, with no sink for its carbon": [84, 1900, 130, 87, 83, 51, 91], "Mo from the precursor alone, if its residues can form solids, and its carbon graphite, with no barrier": [88, 1900, 140, 45, 22, 12, 7.6], "still_changing_in_the_last_cycle": "200 to 300 and 375 to 500 °C", "C left in broken ligands by its first dose": [0.14, 2.7, 2.3, 3.9, 3.9, 3.6, 3.5]}, "rev-vdW-DF2, if every adsorbate crowds every other": {"50 to 100 °C": "no growth of Mo, with solid MoC favoured", "125 to 225 °C": "unlimited growth, with solid C favoured", "250 °C": "no growth of Mo, with solid C favoured", "275 to 300 °C": "no growth of Mo, with solid C favoured; the precursor by itself deposits more if its residues can form Mo2C", "325 to 450 °C": "unlimited growth, with solid MoN favoured", "475 to 525 °C": "unlimited growth, with solid Mo2N favoured", "550 to 625 °C": "unlimited growth, with solid C favoured", "650 °C": "unlimited growth, with solid MoC favoured"}}, "one_simulated_cycle": {"about": "Cycle 100 of rev-vdW-DF2's simulation at 150 °C, on each nm². Only the largest amounts are given.", "doses": [{"dose": "Mo(CO)6", "gases_given_off_less_taken_up": {"CO(g)": 4.7, "H2(g)": 1.8, "Mo(CO)6(g)": -0.81}, "left_after_its_purge": {"N*": 11, "O*": 7.0, "H*": 6.7, "C2*": 3.5, "NH*": 0.28}}, {"dose": "NH3", "gases_given_off_less_taken_up": {"H2(g)": 1.3, "CO(g)": 0.12}, "left_after_its_purge": {"N*": 11, "O*": 7.0, "H*": 4.2, "C2*": 3.5, "NH*": 0.1}}, {"dose": "H2", "gases_given_off_less_taken_up": {"H2(g)": -3.1}, "left_after_its_purge": {"N*": 9.7, "H*": 9.4, "O*": 7.0, "C2*": 3.5, "NH*": 1.2}}]}, "simulated_window_up_to_400_°C": {"rev-vdW-DF2": "none", "r²SCAN+rVV10": "none", "optB88-vdW": "none", "RPBE": "none", "agreement": "No functional has one.", "rev-vdW-DF2, if every adsorbate crowds every other": "none"}}